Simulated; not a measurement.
{"formula": "NaTlZrCl6", "space_group": "P-31c", "property": "orbital make-up of the electronic states", "method": {"name": "r²SCAN+rVV10, with Löwdin's projections of the states", "program": "our DFT code", "known_error": "In our tests on 61 crystals, our DFT code and VASP agreed within 0.05 eV on a centre and 1 point on a share nine times in ten, but another choice of orbitals often changes a share by 10 to 60% of itself, and typically moves a centre by 0.1 eV, or by 0.3 for an early metal's d and 0.7 for a metal's p."}, "notes": ["Our DFT code projects the states on free atoms' orbitals, made orthogonal by Löwdin's method, and our own script averages over energy, so counts and shares are approximate.", "A shell's centre is the mean energy of the middle 80% of its filled states, over all its element's atoms, and its marks are the means around their 10% and 90% points. Its count includes its share of the bonds, so a formally empty shell has one too.", "Energies are from the valence-band top, and states are counted down to −17 eV. A shell may have gaps between its marks, so its centre is a mean and needn't be a level. Weight in a distant band can pull a mark far out, and the centre too.", "The shares of the highest filled and the lowest empty state are means over any states that are degenerate with them. Those within 0.3 eV can differ, since a flatter band nearby can outweigh that state.", "The rest of the states lies in shells that aren't named, such as most elements' outer s, or in no orbital, as between the atoms. Most metals' empty p shells aren't projected on, so their neighbours' counts and shares take in part of that weight.", "These states are calculated without spin–orbit coupling, which would split Tl 6p.", "The remaining notes are on the crystal's structure and ground state.", "The gap of a halide in r²SCAN+rVV10 is typically 25 to 35% too narrow, by our tests."], "structure": {"cell": {"a": 6.933, "c": 12.784}, "sites": [["Na", "2c", "1/3", "2/3", 0.25], ["Tl", "2b", 0, 0, 0], ["Zr", "2d", "2/3", "1/3", 0.25], ["Cl", "12i", 0.0304, 0.3904, 0.637]], "relaxed_in": "r²SCAN+rVV10", "starting_structure": "a calculated one from the Alexandria database"}, "values": {"filled_shells": {"Tl 6s": {"electrons_per_atom": 2.0, "centre_eV": -2.85, "lower_mark_eV": -4.5, "upper_mark_eV": -0.4}, "Tl 6p": {"electrons_per_atom": 0.7, "centre_eV": null, "lower_mark_eV": null, "upper_mark_eV": -1.5}, "Zr 4d": {"electrons_per_atom": 2.4, "centre_eV": null, "lower_mark_eV": null, "upper_mark_eV": -2.2}, "Cl 3p": {"electrons_per_atom": 5.5, "centre_eV": -2.11, "lower_mark_eV": -3.4, "upper_mark_eV": -1.1}}, "shares_within_0.3_eV_of_the_valence_band_top_percent": {"Cl 3p": 66, "Tl 6s": 31, "Zr 4d": 1, "the rest": 2}, "shares_within_0.3_eV_of_the_conduction_band_bottom_percent": {"Zr 4d": 77, "Cl 3p": 14, "Tl 6p": 5, "the rest": 4}, "shares_of_the_highest_filled_state_percent": {"Cl 3p": 67, "Tl 6s": 32, "the rest": 1}, "shares_of_the_lowest_empty_state_percent": {"Zr 4d": 76, "Tl 6p": 12, "Cl 3p": 8, "the rest": 4}}, "ground_state": {"method": "r²SCAN+rVV10", "program": "our DFT code", "energy_above_hull_meV_per_atom": 32, "magnetic_order": "none"}, "notes_on_the_results": {"notes": ["Part of Tl 6p lies far down, among the s bands, which pull its lower mark down to −14.3 eV, and can pull its centre too, which comes out at −5.27 eV, so neither is given as a value.", "Part of Zr 4d lies far down, among the s bands, which pull its lower mark down to −12.4 eV, and can pull its centre too, which comes out at −3.78 eV, so neither is given as a value."]}, "run_times": {"this_property": ["Our DFT code, r²SCAN+rVV10 single point with density of states (18 atoms, 48 k-points, 405-point k-mesh for the density of states): 31 s on 16 vCPUs (Intel Xeon)."]}}